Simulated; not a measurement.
{"formula": "Sc2PtCuAl4", "space_group": "Amm2", "property": "plasma frequency and Fermi velocity", "method": {"name": "r²SCAN", "program": "The DFT code and BoltzTraP2 26.3.1", "known_error": "In our tests on 28 metals, its plasma frequencies missed the measured ones by 13% in the median and were mostly too high, most of all in the magnets Fe and FeSn, at 1.7 and 2.6 times the measured."}, "notes": ["BoltzTraP2 interpolated the bands from 264 irreducible k-points. The sums over the Fermi surface are at 300 K, without spin–orbit coupling. The plasma frequency is Drude's, unscreened. All electrons are taken to have one mean free path λ, which isn't calculated. Correlations that make electrons heavier are left out."], "structure": {"cell": {"a": 6.662, "b": 4.14, "c": 9.721}, "sites": [["Sc", "2a", 0, 0, 0], ["Sc", "2b", 0.5, 0, 0.1455], ["Pt", "2a", 0, 0, 0.2817], ["Cu", "2b", 0.5, 0, 0.8668], ["Al", "4c", 0.2035, 0, 0.7132], ["Al", "4c", 0.3042, 0, 0.4356]], "relaxed_in": "r²SCAN", "starting_structure": "a calculated one from the Open Quantum Materials Database"}, "values": {"plasma_frequency_eV": 3.24, "rms_fermi_velocity_1e5_m_per_s": 4.82, "resistivity_times_mean_free_path_1e-16_ohm_m2": 24.8, "lowest_plasma_frequency_eV": 2.02, "highest_plasma_frequency_eV": 3.96, "resistivity_times_mean_free_path_along_best_axis_1e-16_ohm_m2": 17.1, "resistivity_times_mean_free_path_along_worst_axis_1e-16_ohm_m2": 54.3}, "ground_state": {"method": "r²SCAN", "program": "dft", "energy_above_hull_meV_per_atom": 0, "magnetic_order": "none"}, "notes_on_the_results": {"notes": ["The plasma frequency is 3.96 eV along b, 3.43 along c and 2.02 along a, with a root mean square of 3.24. On their own k-mesh, these sums have 0.29 states per eV and atom at the Fermi level.", "The resistivity times λ is 17.1 × 10⁻¹⁶ Ω m² along b, 22.8 along c and 54.3 along a, with a harmonic mean of 24.8."]}, "run_times": {"this_property": ["r²SCAN single point with band energies (8 atoms, 320 k-points, bands at 108 k-points): 25 s on 4 vCPUs (AMD EPYC).", "r²SCAN single point with band energies, 2 runs (8 atoms, 320 k-points): 15 s (bands at 264 k-points) and 16 s (bands at 320 k-points) on 16 vCPUs (AMD EPYC).", "BoltzTraP2, band interpolation and Boltzmann transport, 2 runs (8 atoms, 4 bands): 5 s (108 irreducible k-points) and 6 s (264 irreducible k-points) on 4 vCPUs (AMD EPYC).", "Together these used 11 vCPU-minutes."]}}